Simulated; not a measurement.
{"formula": "Sr3Au7Ge4", "space_group": "Imm2", "property": "electric field gradients and quadrupole couplings", "method": {"name": "r²SCAN", "program": "dft", "known_error": "These runs use's own PAW data, which differ from the ground state's."}, "notes": ["The gradients are for atoms at rest. Vzz is the tensor's principal value of largest size. A coupling is the size of eQVzz/h, for the isotope's tabulated quadrupole moment Q (Stone, IAEA, INDC(NDS)-0833, 2021). A site's number counts its element's sites in the structure's order.", "Spin–orbit coupling is left out, which can move the gradients at and beside Au. In our tests it moved some heavy elements' by next to nothing, and Bi's in Bi₂Se₃ by over half."], "caution": "Some of these results are doubtful; see the notes after them.", "values": {"sites": {"Sr1": {"Vzz_1e21_V_per_m2": 3.82, "asymmetry": 0.03, "isotope": "87Sr", "quadrupole_coupling_size_MHz": 28.2, "highest_NQR_line_MHz": 4.7}, "Sr2": {"Vzz_1e21_V_per_m2": 1.86, "asymmetry": 0.01, "isotope": "87Sr", "quadrupole_coupling_size_MHz": 13.7, "highest_NQR_line_MHz": 2.29}, "Au1": {"Vzz_1e21_V_per_m2": -10.6, "asymmetry": 0.49, "Vzz_axis": "along c", "isotope": "197Au", "quadrupole_coupling_size_MHz": 140, "highest_NQR_line_MHz": 72.7}, "Au2": {"Vzz_1e21_V_per_m2": 20.4, "asymmetry": 0.43, "Vzz_axis": "along c", "isotope": "197Au", "quadrupole_coupling_size_MHz": 269, "highest_NQR_line_MHz": 139}, "Au3": {"Vzz_1e21_V_per_m2": 8.55, "asymmetry": 0.45, "Vzz_axis": "along c", "isotope": "197Au", "quadrupole_coupling_size_MHz": 113, "highest_NQR_line_MHz": 58.4}, "Au4": {"Vzz_1e21_V_per_m2": 31.5, "asymmetry": 0.38, "Vzz_axis": "at 80° to its shortest bond (to Ge)", "isotope": "197Au", "quadrupole_coupling_size_MHz": 417, "highest_NQR_line_MHz": 213}, "Au5": {"Vzz_1e21_V_per_m2": 26.1, "asymmetry": 0.5, "Vzz_axis": "at 76° to its shortest bond (to Ge)", "isotope": "197Au", "quadrupole_coupling_size_MHz": 345, "highest_NQR_line_MHz": 179}, "Ge1": {"Vzz_1e21_V_per_m2": -8.27, "asymmetry": 0.48, "isotope": "73Ge", "quadrupole_coupling_size_MHz": 39.2, "highest_NQR_line_MHz": 6.41}, "Ge2": {"Vzz_1e21_V_per_m2": -3.18, "asymmetry": 0.96, "isotope": "73Ge", "quadrupole_coupling_size_MHz": 15.1, "highest_NQR_line_MHz": 2.31}}}, "structure": {"cell": {"a": 4.467, "b": 13.599, "c": 9.785}, "sites": [["Sr", "2a", 0, 0, 0], ["Sr", "4d", 0, 0.3118, 0.0026], ["Au", "2a", 0, 0, 0.4968], ["Au", "2b", 0, 0.5, 0.2071], ["Au", "2b", 0, 0.5, 0.7973], ["Au", "4d", 0, 0.1312, 0.7384], ["Au", "4d", 0, 0.3395, 0.6186], ["Ge", "4d", 0, 0.1333, 0.2747], ["Ge", "4d", 0, 0.3205, 0.3547]], "relaxed_in": "r²SCAN", "starting_structure": "a guess, made by putting other elements into another crystal's structure, and relaxing or resizing it with learned potentials"}, "ground_state": {"method": "r²SCAN", "program": "dft", "energy_above_hull_meV_per_atom": 26, "magnetic_order": "none"}, "notes_on_the_results": {"notes": ["At Au1, a coarser mesh of k-points changes the gradient by 7%.", "By Löwdin's projections in the DFT code, Au2's d orbitals hold 9.70 electrons, and dxy + dx²−y² − (dxz + dyz)/2 − dz² is −0.01, with z along the axis of Vzz; Au4's d orbitals hold 9.64 electrons, and dxy + dx²−y² − (dxz + dyz)/2 − dz² is −0.06, with z along the axis of Vzz; Au5's d orbitals hold 9.64 electrons, and dxy + dx²−y² − (dxz + dyz)/2 − dz² is −0.05, with z along the axis of Vzz. These counts move charge from anions to cations, so they compare only between sites with like neighbours, and to about 0.03 electron. A positive imbalance makes Vzz more positive, but uneven p orbitals, which aren't counted, often outweigh it.", "The gradient at Au1, Au2, Au3, Au4 and Au5 is less sure than the known error says. Those of linear gold(I) were 11 to 38% too small, and those of square-planar gold(III) up to 1.9 mm/s off, most of all where the measured one is near zero.", "At Sr1, Sr2, Ge1 and Ge2, a coarser mesh of k-points may change the gradient by up to a quarter, or by 0.04 × 10²¹ V/m² where it is small.", "Where the asymmetry is near 1, Vzz's sign and axis say little."]}, "run_times": {"this_property": ["r²SCAN single point with electric field gradients (14 atoms, 675 k-points): 3.9 min on 4 vCPUs (Intel Xeon).", "r²SCAN single point with electric field gradients on a coarser k-mesh as a check (14 atoms, 288 k-points): 88 s on 4 vCPUs (Intel Xeon).", "r²SCAN single point (14 atoms, 288 k-points): 76 s on 16 vCPUs (Intel Xeon).", "Together these used 42 vCPU-minutes."]}}